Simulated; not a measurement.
{"formula": "Gd7RuI12", "space_group": "R-3", "property": "relaxed structure and formation energy", "method": {"name": "r²SCAN+rVV10", "program": "our DFT code"}, "notes": ["A learned potential took the relaxation's first steps, and DFT finished it. No distortion of lower symmetry was looked for, except any that an order of spins or orbitals brings, so the crystal may be unstable against one.", "The values with spin–orbit coupling rest on a further run, with no atom moved and the spins started along c. All the others leave it out. In our tests on six compounds, our DFT code and VASP differed by 0.01 eV per atom on average in the coupling's effect on the formation energy.", "The hull is built from a list of measured and predicted phases of these elements, in the same method. Most of those were relaxed by a learned potential and then loosely by DFT, which in a few left the potential's cell as it was.", "In our tests the cohesive energies of 22 transition metals missed by 0.4 eV per atom on average, and a compound carries its elements' errors in proportion.", "A label such as Gd1 counts that element's sites, in the structure's order.", "Our list of phases has no other structure of this formula, so none was compared.", "Its gap is called direct or indirect in the zone of the magnetic cell, which is twice as large as the crystal's primitive cell and folds its bands.", "Its band edges weren't searched for again with spin–orbit coupling, so its gap with that may be too wide. Its two gaps alone don't show whether spin–orbit coupling has inverted the bands.", "Without a U, the gap in r²SCAN+rVV10 of a compound with moments on an open d shell can be several times too narrow.", "With spin–orbit coupling a gap in r²SCAN+rVV10 is usually too narrow, unless the bands are inverted, so it needn't be nearer the real one than the gap without.", "The magnetic orders were compared without spin–orbit coupling, which is strong on Ru, and can change which is lowest.", "r²SCAN+rVV10 can choose the wrong magnetic order, or give one to a crystal that really has none."], "values": {"formation_energy_eV_per_atom": -1.42, "energy_above_hull_meV_per_atom": 0, "cohesive_energy_eV_per_atom": 4.13, "band_gap_eV": 0.24, "gap_is_direct": true, "least_direct_gap_eV": 0.24, "density_g_per_cm3": 6.13, "volume_Å3_per_atom": 36.89, "magnetic_order": "antiferromagnetic", "kind_of_order_is_decided_in_this_method": true, "net_moment_μB_per_formula_unit": 0.0, "formation_energy_with_spin_orbit_eV_per_atom": -1.404, "band_gap_with_spin_orbit_eV": 0.1, "dimensions_of_bonding": 3, "is_polar": false, "nearest_neighbours_Å": {"Gd–Ru": 2.71, "Gd–I": 3.11}, "neighbours": {"Gd1": "6 I at 3.11 Å [GdI₆ octahedron, angles 86 to 94°]", "Gd2": "1 Ru at 2.71 Å, 5 I at 3.13 to 3.32 Å and 4 Gd (2 at 3.80 and 2 at 3.86 Å)", "Ru": "6 Gd at 2.71 Å [octahedron]", "I1": "3 Gd (1 at 3.13, 1 at 3.16 and 1 at 3.32 Å)", "I2": "3 Gd (1 at 3.11, 1 at 3.16 and 1 at 3.17 Å)"}, "lowest_mixture_of_other_formulas": [{"formula": "GdI2", "space_group": "R3m", "share_of_atoms": 0.787, "formation_energy_eV_per_atom": -1.533, "structure_is_from": "Alexandria"}, {"formula": "Gd3RuI3", "space_group": "P2_1/m", "share_of_atoms": 0.175, "formation_energy_eV_per_atom": -1.135, "structure_is_by_analogy": true}, {"formula": "GdRu2", "space_group": "P6_3/mmc", "share_of_atoms": 0.037, "formation_energy_eV_per_atom": -0.251, "structure_is_by_analogy": true}], "energy_above_that_mixture_meV_per_atom": -5}, "structure": {"cell": {"a": 15.578, "c": 10.533}, "sites": [["Gd", "3a", 0, 0, 0], ["Gd", "18f", 0.0441, 0.1574, 0.3491], ["Ru", "3b", 0, 0, 0.5], ["I", "18f", 0.0208, 0.5876, 0.1628], ["I", "18f", 0.0532, 0.1888, 0.8426]], "relaxed_in": "r²SCAN+rVV10", "before_relaxation": {"source": "a calculated one from the Open Quantum Materials Database", "space_group": "R-3", "cell": {"a": 15.824, "c": 10.971}, "sites": [["Gd", "3a", 0, 0, 0], ["Gd", "18f", 0.0433, 0.1589, 0.3617], ["Ru", "3b", 0, 0, 0.5], ["I", "18f", 0.0191, 0.5859, 0.1595], ["I", "18f", 0.0495, 0.1768, 0.8371]]}}, "notes_on_the_results": {"notes": ["Through its 6 I, Gd1 shares edges with 6 Gd. Through its 5 I, Gd2 shares edges with 2 Gd, and corners with 6 Gd (Gd–I–Gd 74 to 174°). That count leaves out Ru.", "The formation energy is relative to ferromagnetic hcp Gd, hcp Ru and solid I₂."], "on_the_method": {"known_error": "On compounds with a large volume per atom in our tests, it missed measured formation enthalpies by 0.06 eV per atom and volumes by 1.7% on average. Its competing phases and elements may have used any of our builds. Put on one zero, their energies agreed within 0.13 meV per atom in nine of ten, but about one magnetic run in fifty ended in another state."}}, "run_times": {"relaxation_and_ground_state": ["Our DFT code, r²SCAN+rVV10 single point, 2 runs (20 atoms, 3×3×3 k-mesh, spin-polarised): 4.0 min (light settings) and 13 min on 16 vCPUs (AMD EPYC).", "Our DFT code, r²SCAN+rVV10 single point (40 atoms, 16 k-points, spin-polarised, light settings): 84 min on 32 vCPUs (Intel Xeon).", "Our DFT code, r²SCAN+rVV10 relaxation, 3 runs (spin-polarised): from 37 s (20 atoms, 4×4×4 k-mesh, 2 steps) to 2.6 min (40 atoms, 32 k-points, 4 steps) on 16 vCPUs (AMD EPYC), summing to 5.2 min.", "Our DFT code, r²SCAN+rVV10 single point, 28 runs (spin-polarised): from 12 s to 1.7 min (both of those: 20 atoms, 3×3×3 k-mesh, light settings) on 16 vCPUs (AMD EPYC), summing to 19 min.", "Our DFT code, r²SCAN+rVV10 single point, with its SCF unconverged (40 atoms, 16 k-points, spin-polarised, light settings): 19 min on 16 vCPUs (AMD EPYC).", "Our DFT code, r²SCAN+rVV10 single point with band energies, 3 runs (40 atoms, spin-polarised): from 1.7 min (12 k-points, bands at 11 k-points) to 4.8 min (32 k-points, bands at 64 k-points) on 16 vCPUs (AMD EPYC), summing to 9.5 min.", "Our DFT code, r²SCAN+rVV10+SOC single point with band energies (40 atoms, 12 k-points, bands at 11 k-points): 6.2 min on 16 vCPUs (AMD EPYC).", "Together these used 65 vCPU-hours."]}}